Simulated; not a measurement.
{"material": "amorphous Sr₀.₆Sc₀.₄O₁.₂ on 4H-SiC", "family": "amorphous insulators on GaN and silicon carbide", "design": {"channel": "4H-SiC", "host": "Sr", "guest": "Sc", "share": 0.4, "nitrogen": 0}, "what": "one periodic stack of amorphous Sr₀.₆Sc₀.₄O₁.₂ and 4H-SiC(0001), with two interfaces", "formula": "Sc18Sr27C120H24O66Si120", "method": "Quenched from the melt with the learned potential PET-MAD, and partly relaxed in r²SCAN with the channel's inner planes held. The barriers use this stack's line-up, HSE06 edges for the channel, and dielectric-dependent PBE0 edges for the vibrating glass. The channel is two mirrored halves, whose backs are capped with hydrogen and face each other across a gap.", "check_against_measurements": {"summary": "Barriers for holes were compared with 18 photoemission values from three groups, mostly of simple oxides on GaN. A change of insulator within one group's values was 0.63 eV off, against 1.03 eV for predicting no change, but among the metal oxides alone it was hardly better than predicting no change. Barriers for electrons failed the same check (1.6 eV off, no better than no change), and oxynitrides, the interface's own dipole and the other properties are unchecked.", "properties": {"barrier for holes": {"bar": "missed, with an error in a change of 0.63 eV, where 0.5 was allowed and predicting no change gives 1.03", "least_change_taken_as_resolved": "0.65 eV"}}, "failed": {"barrier for electrons": "an error in a change of 1.63 eV, against a bar of 0.50 and 1.60 for predicting no change"}}, "known_limit": "Against 12 measured cases on GaN and SiC, ten of this method's conduction edges were within about 0.8 eV, as often high as low. MgO's was about 3 eV too low, and that of an oxide of Al and Ti 1.5 eV too high. So a change in the barrier for electrons between insulators was no better than predicting none.", "caveats": ["By our own rule, a cell is partly crystallised if its cations' strongest Bragg peak is over half a perfect crystal's. Glassy ones have 0.15 to 0.4 of it, and some lie between.", "The hybrid's gaps of these glasses can miss those of real films by about 2 eV either way. Silica's is 9.9 eV against a measured 8.9 (Afanas'ev and Stesmans, 2000), and MgO's barriers on GaN are 2.3 eV for holes and 0.1 for electrons, against a measured 1.2 and 2.8 (Supardan and colleagues, 2019)."], "quench_ps": 13.8, "partly_crystallised": false, "strongest_bragg_peak_of_the_cations": 0.338, "barriers_ev": {"electrons": -0.701, "holes": 2.507}, "r2scan_gap_at_one_k_point_ev": 1.286, "largest_force_left_ev_angstrom": 0.145, "structure_from_learned_potential": {"lattice_angstrom": [[9.228, 5.328, 0.0], [-9.228, 5.328, 0.0], [0.0, 0.0, 48.243]], "sites_fractional": [["Si", 0.0091, 0.5013, 0.5692], ["Si", 0.1655, 0.8361, 0.5687], ["Si", 0.9979, 0.9993, 0.5685], ["Si", 0.1685, 0.3324, 0.569], ["Si", 0.3349, 0.6695, 0.5587], ["Si", 0.329, 0.1602, 0.5692], ["Si", 0.5013, 0.5062, 0.5698], ["Si", 0.6687, 0.8373, 0.5683], ["Si", 0.4935, 0.9967, 0.5677], ["Si", 0.6608, 0.3326, 0.5699], ["Si", 0.8345, 0.6672, 0.5694], ["Si", 0.8354, 0.1721, 0.569], ["C", 0.1679, 0.6711, 0.5546], ["C", 0.3306, 0.9982, 0.5543], ["C", 0.166, 0.1656, 0.5555], ["C", 0.3337, 0.501, 0.5548], ["C", 0.5023, 0.8357, 0.5538], ["C", 0.4953, 0.3344, 0.5563], ["C", 0.6684, 0.6687, 0.5557], ["C", 0.8337, 0.0033, 0.5552], ["C", 0.6633, 0.1658, 0.5561], ["C", 0.8358, 0.4991, 0.5569], ["C", 0.9992, 0.8328, 0.5551], ["C", 0.0038, 0.335, 0.555], ["Si", 0.1656, 0.6674, 0.515], ["Si", 0.3326, 0.0003, 0.5158], ["Si", 0.1662, 0.1662, 0.5164], ["Si", 0.3334, 0.4989, 0.5151], ["Si", 0.5015, 0.8348, 0.5147], ["Si", 0.4992, 0.3335, 0.5168], ["Si", 0.6676, 0.6668, 0.5164], ["Si", 0.8339, 0.0008, 0.5162], ["Si", 0.6661, 0.167, 0.5166], ["Si", 0.8334, 0.4993, 0.517], ["Si", 0.9997, 0.8335, 0.5162], ["Si", 0.0, 0.333, 0.5162], ["C", 0.1667, 0.5, 0.5029], ["C", 0.3333, 0.8333, 0.5029], ["C", 0.1667, 1.0, 0.5029], ["C", 0.3333, 0.3333, 0.5029], ["C", 0.5, 0.6667, 0.5029], ["C", 0.5, 0.1667, 0.5029], ["C", 0.6667, 0.5, 0.5029], ["C", 0.8333, 0.8333, 0.5029], ["C", 0.6667, 1.0, 0.5029], ["C", 0.8333, 0.3333, 0.5029], ["C", 0.0, 0.6667, 0.5029], ["C", 0.0, 0.1667, 0.5029], ["Si", 0.1667, 0.5, 0.4637], ["Si", 0.3333, 0.8333, 0.4637], ["Si", 0.1667, 1.0, 0.4637], ["Si", 0.3333, 0.3333, 0.4637], ["Si", 0.5, 0.6667, 0.4637], ["Si", 0.5, 0.1667, 0.4637], ["Si", 0.6667, 0.5, 0.4637], ["Si", 0.8333, 0.8333, 0.4637], ["Si", 0.6667, 1.0, 0.4637], ["Si", 0.8333, 0.3333, 0.4637], ["Si", 0.0, 0.6667, 0.4637], ["Si", 0.0, 0.1667, 0.4637], ["C", 0.1667, 0.6667, 0.4506], ["C", 0.3333, 0.0, 0.4506], ["C", 0.1667, 0.1667, 0.4506], ["C", 0.3333, 0.5, 0.4506], ["C", 0.5, 0.8333, 0.4506], ["C", 0.5, 0.3333, 0.4506], ["C", 0.6667, 0.6667, 0.4506], ["C", 0.8333, 0.0, 0.4506], ["C", 0.6667, 0.1667, 0.4506], ["C", 0.8333, 0.5, 0.4506], ["C", 0.0, 0.8333, 0.4506], ["C", 0.0, 0.3333, 0.4506], ["Si", 0.1667, 0.6667, 0.4115], ["Si", 0.3333, 0.0, 0.4115], ["Si", 0.1667, 0.1667, 0.4115], ["Si", 0.3333, 0.5, 0.4115], ["Si", 0.5, 0.8333, 0.4115], ["Si", 0.5, 0.3333, 0.4115], ["Si", 0.6667, 0.6667, 0.4115], ["Si", 0.8333, 0.0, 0.4115], ["Si", 0.6667, 0.1667, 0.4115], ["Si", 0.8333, 0.5, 0.4115], ["Si", 0.0, 0.8333, 0.4115], ["Si", 0.0, 0.3333, 0.4115], ["C", 1.0, 0.5, 0.3985], ["C", 0.1667, 0.8333, 0.3985], ["C", 0.0, 0.0, 0.3985], ["C", 0.1667, 0.3333, 0.3985], ["C", 0.3333, 0.6667, 0.3985], ["C", 0.3333, 0.1667, 0.3985], ["C", 0.5, 0.5, 0.3985], ["C", 0.6667, 0.8333, 0.3985], ["C", 0.5, 1.0, 0.3985], ["C", 0.6667, 0.3333, 0.3985], ["C", 0.8333, 0.6667, 0.3985], ["C", 0.8333, 0.1667, 0.3985], ["Si", 1.0, 0.5, 0.3593], ["Si", 0.1667, 0.8333, 0.3593], ["Si", 0.0, 0.0, 0.3593], ["Si", 0.1667, 0.3333, 0.3593], ["Si", 0.3333, 0.6667, 0.3593], ["Si", 0.3333, 0.1667, 0.3593], ["Si", 0.5, 0.5, 0.3593], ["Si", 0.6667, 0.8333, 0.3593], ["Si", 0.5, 1.0, 0.3593], ["Si", 0.6667, 0.3333, 0.3593], ["Si", 0.8333, 0.6667, 0.3593], ["Si", 0.8333, 0.1667, 0.3593], ["C", 0.1667, 0.6667, 0.3462], ["C", 0.3333, 0.0, 0.3462], ["C", 0.1667, 0.1667, 0.3462], ["C", 0.3333, 0.5, 0.3462], ["C", 0.5, 0.8333, 0.3462], ["C", 0.5, 0.3333, 0.3462], ["C", 0.6667, 0.6667, 0.3462], ["C", 0.8333, 0.0, 0.3462], ["C", 0.6667, 0.1667, 0.3462], ["C", 0.8333, 0.5, 0.3462], ["C", 0.0, 0.8333, 0.3462], ["C", 0.0, 0.3333, 0.3462], ["H", 0.1667, 0.6667, 0.324], ["H", 0.3333, 0.0, 0.324], ["H", 0.1667, 0.1667, 0.324], ["H", 0.3333, 0.5, 0.324], ["H", 0.5, 0.8333, 0.324], ["H", 0.5, 0.3333, 0.324], ["H", 0.6667, 0.6667, 0.324], ["H", 0.8333, 0.0, 0.324], ["H", 0.6667, 0.1667, 0.324], ["H", 0.8333, 0.5, 0.324], ["H", 0.0, 0.8333, 0.324], ["H", 0.0, 0.3333, 0.324], ["Si", 0.0029, 0.5002, 0.9972], ["Si", 0.1653, 0.8391, 0.999], ["Si", 0.9959, 0.9991, 0.999], ["Si", 0.1728, 0.3359, 0.997], ["Si", 0.3368, 0.6683, 0.9986], ["Si", 0.3385, 0.1696, 0.9979], ["Si", 0.5024, 0.5061, 0.0], ["Si", 0.6677, 0.8386, 0.0013], ["Si", 0.4937, 0.9996, 0.9983], ["Si", 0.6682, 0.3328, 0.0094], ["Si", 0.8308, 0.6661, 0.9991], ["Si", 0.8321, 0.1669, 0.9987], ["C", 0.1674, 0.6687, 0.0113], ["C", 0.3324, 0.003, 0.0131], ["C", 0.1684, 0.167, 0.0112], ["C", 0.3346, 0.5013, 0.0128], ["C", 0.4987, 0.8357, 0.0129], ["C", 0.5022, 0.3374, 0.0132], ["C", 0.6679, 0.6692, 0.0135], ["C", 0.8347, 0.0044, 0.0137], ["C", 0.6648, 0.1641, 0.0135], ["C", 0.8365, 0.5017, 0.0125], ["C", 0.9961, 0.8322, 0.0128], ["C", 0.0023, 0.3343, 0.0113], ["Si", 0.1672, 0.6669, 0.0511], ["Si", 0.3325, 0.0, 0.0517], ["Si", 0.1665, 0.1663, 0.051], ["Si", 0.3331, 0.5004, 0.0517], ["Si", 0.4988, 0.8334, 0.0518], ["Si", 0.4989, 0.3337, 0.053], ["Si", 0.667, 0.6676, 0.0522], ["Si", 0.8344, 0.0013, 0.0522], ["Si", 0.6662, 0.1647, 0.0529], ["Si", 0.8355, 0.5016, 0.0527], ["Si", 0.9993, 0.8336, 0.0517], ["Si", 0.0014, 0.3336, 0.051], ["C", 0.1667, 0.5, 0.0651], ["C", 0.3333, 0.8333, 0.0651], ["C", 0.1667, 1.0, 0.0651], ["C", 0.3333, 0.3333, 0.0651], ["C", 0.5, 0.6667, 0.0651], ["C", 0.5, 0.1667, 0.0651], ["C", 0.6667, 0.5, 0.0651], ["C", 0.8333, 0.8333, 0.0651], ["C", 0.6667, 1.0, 0.0651], ["C", 0.8333, 0.3333, 0.0651], ["C", 0.0, 0.6667, 0.0651], ["C", 0.0, 0.1667, 0.0651], ["Si", 0.1667, 0.5, 0.1044], ["Si", 0.3333, 0.8333, 0.1044], ["Si", 0.1667, 1.0, 0.1044], ["Si", 0.3333, 0.3333, 0.1044], ["Si", 0.5, 0.6667, 0.1044], ["Si", 0.5, 0.1667, 0.1044], ["Si", 0.6667, 0.5, 0.1044], ["Si", 0.8333, 0.8333, 0.1044], ["Si", 0.6667, 1.0, 0.1044], ["Si", 0.8333, 0.3333, 0.1044], ["Si", 0.0, 0.6667, 0.1044], ["Si", 0.0, 0.1667, 0.1044], ["C", 0.1667, 0.6667, 0.1175], ["C", 0.3333, 0.0, 0.1175], ["C", 0.1667, 0.1667, 0.1175], ["C", 0.3333, 0.5, 0.1175], ["C", 0.5, 0.8333, 0.1175], ["C", 0.5, 0.3333, 0.1175], ["C", 0.6667, 0.6667, 0.1175], ["C", 0.8333, 0.0, 0.1175], ["C", 0.6667, 0.1667, 0.1175], ["C", 0.8333, 0.5, 0.1175], ["C", 0.0, 0.8333, 0.1175], ["C", 0.0, 0.3333, 0.1175], ["Si", 0.1667, 0.6667, 0.1566], ["Si", 0.3333, 0.0, 0.1566], ["Si", 0.1667, 0.1667, 0.1566], ["Si", 0.3333, 0.5, 0.1566], ["Si", 0.5, 0.8333, 0.1566], ["Si", 0.5, 0.3333, 0.1566], ["Si", 0.6667, 0.6667, 0.1566], ["Si", 0.8333, 0.0, 0.1566], ["Si", 0.6667, 0.1667, 0.1566], ["Si", 0.8333, 0.5, 0.1566], ["Si", 0.0, 0.8333, 0.1566], ["Si", 0.0, 0.3333, 0.1566], ["C", 1.0, 0.5, 0.1695], ["C", 0.1667, 0.8333, 0.1695], ["C", 0.0, 0.0, 0.1695], ["C", 0.1667, 0.3333, 0.1695], ["C", 0.3333, 0.6667, 0.1695], ["C", 0.3333, 0.1667, 0.1695], ["C", 0.5, 0.5, 0.1695], ["C", 0.6667, 0.8333, 0.1695], ["C", 0.5, 1.0, 0.1695], ["C", 0.6667, 0.3333, 0.1695], ["C", 0.8333, 0.6667, 0.1695], ["C", 0.8333, 0.1667, 0.1695], ["Si", 1.0, 0.5, 0.2088], ["Si", 0.1667, 0.8333, 0.2088], ["Si", 0.0, 0.0, 0.2088], ["Si", 0.1667, 0.3333, 0.2088], ["Si", 0.3333, 0.6667, 0.2088], ["Si", 0.3333, 0.1667, 0.2088], ["Si", 0.5, 0.5, 0.2088], ["Si", 0.6667, 0.8333, 0.2088], ["Si", 0.5, 1.0, 0.2088], ["Si", 0.6667, 0.3333, 0.2088], ["Si", 0.8333, 0.6667, 0.2088], ["Si", 0.8333, 0.1667, 0.2088], ["C", 0.1667, 0.6667, 0.2218], ["C", 0.3333, 0.0, 0.2218], ["C", 0.1667, 0.1667, 0.2218], ["C", 0.3333, 0.5, 0.2218], ["C", 0.5, 0.8333, 0.2218], ["C", 0.5, 0.3333, 0.2218], ["C", 0.6667, 0.6667, 0.2218], ["C", 0.8333, 0.0, 0.2218], ["C", 0.6667, 0.1667, 0.2218], ["C", 0.8333, 0.5, 0.2218], ["C", 0.0, 0.8333, 0.2218], ["C", 0.0, 0.3333, 0.2218], ["H", 0.1667, 0.6667, 0.244], ["H", 0.3333, 0.0, 0.244], ["H", 0.1667, 0.1667, 0.244], ["H", 0.3333, 0.5, 0.244], ["H", 0.5, 0.8333, 0.244], ["H", 0.5, 0.3333, 0.244], ["H", 0.6667, 0.6667, 0.244], ["H", 0.8333, 0.0, 0.244], ["H", 0.6667, 0.1667, 0.244], ["H", 0.8333, 0.5, 0.244], ["H", 0.0, 0.8333, 0.244], ["H", 0.0, 0.3333, 0.244], ["Sc", 0.6429, 0.2169, 0.6853], ["O", 0.8399, 0.6736, 0.6035], ["O", 0.9, 0.8758, 0.9074], ["O", 0.1602, 0.8332, 0.6028], ["O", 0.8321, 0.1149, 0.899], ["Sc", 0.0513, 0.239, 0.7443], ["Sr", 0.6712, 0.1433, 0.7552], ["O", 0.1611, 0.8543, 0.9659], ["O", 0.4572, 0.1705, 0.8559], ["O", 0.1699, 0.9344, 0.6556], ["O", 0.3456, 0.5162, 0.8474], ["O", 0.9073, 0.2769, 0.7262], ["Sr", 0.8242, 0.2791, 0.865], ["O", 0.0593, 0.2748, 0.8621], ["O", 0.8217, 0.1934, 0.6691], ["Sr", 0.8952, 0.6984, 0.8272], ["Sr", 0.6667, 0.7064, 0.6353], ["O", 0.148, 0.4052, 0.6653], ["O", 0.0623, 0.643, 0.7754], ["O", 0.8189, 0.4274, 0.684], ["O", 0.4813, 0.5098, 0.6674], ["O", 0.3032, 0.7814, 0.6601], ["Sr", 0.6295, 0.9787, 0.933], ["Sr", 0.5468, 0.2488, 0.8101], ["O", 0.4578, 0.7261, 0.7903], ["Sc", 0.3353, 0.9775, 0.6299], ["O", 0.5691, 0.3107, 0.7144], ["Sr", 0.95, 0.8575, 0.7527], ["O", 0.4908, 0.0072, 0.9655], ["O", 0.8452, 0.1885, 0.6023], ["O", 0.4736, 0.7271, 0.7271], ["Sc", 0.4059, 0.5551, 0.9373], ["Sr", 0.9006, 0.5316, 0.7368], ["Sr", 0.3521, 0.0788, 0.7233], ["O", 0.6034, 0.8399, 0.6684], ["Sc", 0.5505, 0.3634, 0.8758], ["O", 0.7653, 0.9664, 0.7596], ["Sr", 0.7029, 0.5722, 0.6907], ["O", 0.6349, 0.5238, 0.8456], ["O", 0.1092, 0.5859, 0.7064], ["Sc", 0.8065, 0.8095, 0.9447], ["O", 0.4661, 0.9654, 0.6008], ["Sc", 0.4504, 0.8172, 0.6914], ["O", 0.1763, 0.8585, 0.8356], ["O", 0.4188, 0.3928, 0.7978], ["Sc", 0.9574, 0.0513, 0.8803], ["O", 0.6771, 0.8474, 0.9682], ["O", 0.9195, 0.9479, 0.6609], ["Sc", 0.261, 0.0005, 0.8672], ["Sc", 0.0859, 0.008, 0.6857], ["Sc", 0.9782, 0.3797, 0.689], ["O", 0.6467, 0.3338, 0.6031], ["Sc", 0.2556, 0.3802, 0.8817], ["O", 0.7057, 0.7112, 0.7951], ["Sr", 0.6588, 0.0279, 0.6322], ["O", 0.7625, 0.2037, 0.8132], ["O", 0.9928, 0.991, 0.6022], ["O", 0.9946, 0.4995, 0.9637], ["O", 0.1881, 0.3454, 0.9635], ["Sc", 0.9184, 0.4101, 0.7985], ["O", 0.0238, 0.0638, 0.7238], ["Sr", 0.2772, 0.5747, 0.6266], ["Sr", 0.4445, 0.3197, 0.6331], ["Sr", 0.9926, 0.31, 0.9354], ["O", 0.8115, 0.1623, 0.9657], ["Sr", 0.2449, 0.5854, 0.751], ["O", 0.0489, 0.5185, 0.6019], ["Sr", 0.1771, 0.3, 0.8186], ["O", 0.9249, 0.6795, 0.6574], ["O", 0.5815, 0.7237, 0.9215], ["O", 0.494, 0.5242, 0.6031], ["Sr", 0.0168, 0.1822, 0.6341], ["O", 0.7019, 0.3696, 0.8978], ["O", 0.0557, 0.3398, 0.7809], ["O", 0.255, 0.2022, 0.6788], ["O", 0.8162, 0.6507, 0.9652], ["O", 0.4234, 0.0755, 0.7708], ["Sr", 0.68, 0.7191, 0.8804], ["O", 0.5493, 0.0253, 0.7081], ["Sr", 0.7374, 0.9635, 0.8116], ["O", 0.5105, 0.1382, 0.6531], ["Sr", 0.6107, 0.3748, 0.9445], ["O", 0.9781, 0.9841, 0.9651], ["Sc", 0.1114, 0.7379, 0.6793], ["O", 0.3459, 0.6644, 0.9647], ["O", 0.442, 0.4179, 0.9034], ["Sr", 0.5442, 0.4263, 0.7547], ["Sr", 0.2894, 0.8437, 0.7944], ["O", 0.6555, 0.8466, 0.6013], ["O", 0.3683, 0.1923, 0.9651], ["O", 0.9628, 0.5066, 0.8352], ["O", 0.5082, 0.5057, 0.9664], ["Sc", 0.6129, 0.7605, 0.759], ["Sc", 0.0012, 0.8433, 0.6281], ["O", 0.3198, 0.1296, 0.6026], ["Sr", 0.1822, 0.7003, 0.9362], ["O", 0.2254, 0.5103, 0.9071], ["Sc", 0.5137, 0.576, 0.8172], ["O", 0.1828, 0.1286, 0.8837], ["Sr", 0.193, 0.6478, 0.8623], ["O", 0.1902, 0.3433, 0.6022], ["O", 0.7283, 0.6677, 0.7364], ["O", 0.2486, 0.8584, 0.8942], ["O", 0.1015, 0.8567, 0.7115], ["Sc", 0.2997, 0.3953, 0.6887], ["O", 0.2486, 0.3771, 0.7305], ["Sr", 0.8512, 0.4549, 0.6301], ["Sr", 0.785, 0.9987, 0.7009], ["Sr", 0.1799, 0.039, 0.9348], ["O", 0.7481, 0.3932, 0.7749], ["O", 0.8528, 0.9157, 0.8482]]}, "structure_after_r2scan": {"lattice_angstrom": [[9.228, 5.328, 0.0], [-9.228, 5.328, 0.0], [0.0, 0.0, 48.243]], "sites_fractional": [["Si", 0.0091, 0.4994, 0.569], ["Si", 0.1656, 0.8347, 0.5685], ["Si", 0.9977, 0.998, 0.5685], ["Si", 0.1676, 0.3304, 0.5689], ["Si", 0.3348, 0.6686, 0.5586], ["Si", 0.3294, 0.1594, 0.5692], ["Si", 0.5008, 0.5044, 0.5698], ["Si", 0.668, 0.8352, 0.5684], ["Si", 0.494, 0.9954, 0.5676], ["Si", 0.6607, 0.3311, 0.57], ["Si", 0.8346, 0.6661, 0.5694], ["Si", 0.8345, 0.1703, 0.5689], ["C", 0.1675, 0.6696, 0.5545], ["C", 0.331, 0.9975, 0.5544], ["C", 0.1661, 0.1641, 0.5556], ["C", 0.3333, 0.4999, 0.5549], ["C", 0.5023, 0.8343, 0.5538], ["C", 0.4955, 0.3333, 0.5564], ["C", 0.6682, 0.6672, 0.5559], ["C", 0.8332, 0.0018, 0.5554], ["C", 0.6634, 0.165, 0.5561], ["C", 0.8356, 0.498, 0.5571], ["C", 0.999, 0.8318, 0.5552], ["C", 0.0029, 0.3331, 0.555], ["Si", 0.1657, 0.6673, 0.5149], ["Si", 0.3326, 0.0002, 0.5158], ["Si", 0.166, 0.1657, 0.5164], ["Si", 0.3333, 0.4989, 0.5151], ["Si", 0.5014, 0.8344, 0.5146], ["Si", 0.4993, 0.3333, 0.5168], ["Si", 0.6677, 0.6666, 0.5165], ["Si", 0.8338, 0.0004, 0.5164], ["Si", 0.6659, 0.1668, 0.5166], ["Si", 0.8334, 0.4989, 0.517], ["Si", 0.9998, 0.8334, 0.5162], ["Si", 0.9998, 0.3324, 0.5162], ["C", 0.1667, 0.5, 0.5029], ["C", 0.3333, 0.8333, 0.5029], ["C", 0.1667, 1.0, 0.5029], ["C", 0.3333, 0.3333, 0.5029], ["C", 0.5, 0.6667, 0.5029], ["C", 0.5, 0.1667, 0.5029], ["C", 0.6667, 0.5, 0.5029], ["C", 0.8333, 0.8333, 0.5029], ["C", 0.6667, 1.0, 0.5029], ["C", 0.8333, 0.3333, 0.5029], ["C", 0.0, 0.6667, 0.5029], ["C", 0.0, 0.1667, 0.5029], ["Si", 0.1667, 0.5, 0.4637], ["Si", 0.3333, 0.8333, 0.4637], ["Si", 0.1667, 1.0, 0.4637], ["Si", 0.3333, 0.3333, 0.4637], ["Si", 0.5, 0.6667, 0.4637], ["Si", 0.5, 0.1667, 0.4637], ["Si", 0.6667, 0.5, 0.4637], ["Si", 0.8333, 0.8333, 0.4637], ["Si", 0.6667, 1.0, 0.4637], ["Si", 0.8333, 0.3333, 0.4637], ["Si", 0.0, 0.6667, 0.4637], ["Si", 0.0, 0.1667, 0.4637], ["C", 0.1667, 0.6667, 0.4506], ["C", 0.3333, 0.0, 0.4506], ["C", 0.1667, 0.1667, 0.4506], ["C", 0.3333, 0.5, 0.4506], ["C", 0.5, 0.8333, 0.4506], ["C", 0.5, 0.3333, 0.4506], ["C", 0.6667, 0.6667, 0.4506], ["C", 0.8333, 0.0, 0.4506], ["C", 0.6667, 0.1667, 0.4506], ["C", 0.8333, 0.5, 0.4506], ["C", 0.0, 0.8333, 0.4506], ["C", 0.0, 0.3333, 0.4506], ["Si", 0.1667, 0.6667, 0.4115], ["Si", 0.3333, 0.0, 0.4115], ["Si", 0.1667, 0.1667, 0.4115], ["Si", 0.3333, 0.5, 0.4115], ["Si", 0.5, 0.8333, 0.4115], ["Si", 0.5, 0.3333, 0.4115], ["Si", 0.6667, 0.6667, 0.4115], ["Si", 0.8333, 0.0, 0.4115], ["Si", 0.6667, 0.1667, 0.4115], ["Si", 0.8333, 0.5, 0.4115], ["Si", 0.0, 0.8333, 0.4115], ["Si", 0.0, 0.3333, 0.4115], ["C", 1.0, 0.5, 0.3985], ["C", 0.1667, 0.8333, 0.3985], ["C", 0.0, 0.0, 0.3985], ["C", 0.1667, 0.3333, 0.3985], ["C", 0.3333, 0.6667, 0.3985], ["C", 0.3333, 0.1667, 0.3985], ["C", 0.5, 0.5, 0.3985], ["C", 0.6667, 0.8333, 0.3985], ["C", 0.5, 1.0, 0.3985], ["C", 0.6667, 0.3333, 0.3985], ["C", 0.8333, 0.6667, 0.3985], ["C", 0.8333, 0.1667, 0.3985], ["Si", 1.0, 0.5, 0.3593], ["Si", 0.1667, 0.8333, 0.3593], ["Si", 0.0, 0.0, 0.3593], ["Si", 0.1667, 0.3333, 0.3593], ["Si", 0.3333, 0.6667, 0.3593], ["Si", 0.3333, 0.1667, 0.3593], ["Si", 0.5, 0.5, 0.3593], ["Si", 0.6667, 0.8333, 0.3593], ["Si", 0.5, 1.0, 0.3593], ["Si", 0.6667, 0.3333, 0.3593], ["Si", 0.8333, 0.6667, 0.3593], ["Si", 0.8333, 0.1667, 0.3593], ["C", 0.1667, 0.6667, 0.3462], ["C", 0.3333, 0.0, 0.3462], ["C", 0.1667, 0.1667, 0.3462], ["C", 0.3333, 0.5, 0.3462], ["C", 0.5, 0.8333, 0.3462], ["C", 0.5, 0.3333, 0.3462], ["C", 0.6667, 0.6667, 0.3462], ["C", 0.8333, 0.0, 0.3462], ["C", 0.6667, 0.1667, 0.3462], ["C", 0.8333, 0.5, 0.3462], ["C", 0.0, 0.8333, 0.3462], ["C", 0.0, 0.3333, 0.3462], ["H", 0.1667, 0.6667, 0.324], ["H", 0.3333, 0.0, 0.324], ["H", 0.1667, 0.1667, 0.324], ["H", 0.3333, 0.5, 0.324], ["H", 0.5, 0.8333, 0.324], ["H", 0.5, 0.3333, 0.324], ["H", 0.6667, 0.6667, 0.324], ["H", 0.8333, 0.0, 0.324], ["H", 0.6667, 0.1667, 0.324], ["H", 0.8333, 0.5, 0.324], ["H", 0.0, 0.8333, 0.324], ["H", 0.0, 0.3333, 0.324], ["Si", 0.9984, 0.4937, 0.9977], ["Si", 0.1641, 0.8345, 0.999], ["Si", 0.0015, 0.0022, 0.0], ["Si", 0.1726, 0.3354, 0.9978], ["Si", 0.3347, 0.666, 0.9984], ["Si", 0.3369, 0.1679, 0.9991], ["Si", 0.5023, 0.5046, 0.9995], ["Si", 0.6684, 0.8339, 0.0002], ["Si", 0.494, 0.0009, 0.9981], ["Si", 0.6681, 0.3316, 0.0103], ["Si", 0.8309, 0.6628, 0.0004], ["Si", 0.828, 0.1613, 0.9995], ["C", 0.1653, 0.6649, 0.0112], ["C", 0.3308, 0.9997, 0.013], ["C", 0.1697, 0.1683, 0.0121], ["C", 0.3351, 0.5009, 0.0126], ["C", 0.5001, 0.8351, 0.0117], ["C", 0.502, 0.3363, 0.0133], ["C", 0.6671, 0.6665, 0.0134], ["C", 0.8342, 0.9999, 0.0134], ["C", 0.6636, 0.1631, 0.0139], ["C", 0.8362, 0.4994, 0.0134], ["C", 0.9974, 0.8319, 0.0128], ["C", 0.0003, 0.3298, 0.0115], ["Si", 0.1669, 0.6661, 0.051], ["Si", 0.3321, 0.9991, 0.0517], ["Si", 0.1667, 0.1665, 0.0515], ["Si", 0.3335, 0.5006, 0.0516], ["Si", 0.4993, 0.8333, 0.0513], ["Si", 0.4991, 0.3337, 0.0531], ["Si", 0.6665, 0.6672, 0.0521], ["Si", 0.8341, 0.0001, 0.052], ["Si", 0.6659, 0.1646, 0.0532], ["Si", 0.8352, 0.5011, 0.0532], ["Si", 0.9994, 0.8336, 0.0518], ["Si", 0.001, 0.3327, 0.0511], ["C", 0.1667, 0.5, 0.0651], ["C", 0.3333, 0.8333, 0.0651], ["C", 0.1667, 1.0, 0.0651], ["C", 0.3333, 0.3333, 0.0651], ["C", 0.5, 0.6667, 0.0651], ["C", 0.5, 0.1667, 0.0651], ["C", 0.6667, 0.5, 0.0651], ["C", 0.8333, 0.8333, 0.0651], ["C", 0.6667, 1.0, 0.0651], ["C", 0.8333, 0.3333, 0.0651], ["C", 0.0, 0.6667, 0.0651], ["C", 0.0, 0.1667, 0.0651], ["Si", 0.1667, 0.5, 0.1044], ["Si", 0.3333, 0.8333, 0.1044], ["Si", 0.1667, 1.0, 0.1044], ["Si", 0.3333, 0.3333, 0.1044], ["Si", 0.5, 0.6667, 0.1044], ["Si", 0.5, 0.1667, 0.1044], ["Si", 0.6667, 0.5, 0.1044], ["Si", 0.8333, 0.8333, 0.1044], ["Si", 0.6667, 1.0, 0.1044], ["Si", 0.8333, 0.3333, 0.1044], ["Si", 0.0, 0.6667, 0.1044], ["Si", 0.0, 0.1667, 0.1044], ["C", 0.1667, 0.6667, 0.1175], ["C", 0.3333, 0.0, 0.1175], ["C", 0.1667, 0.1667, 0.1175], ["C", 0.3333, 0.5, 0.1175], ["C", 0.5, 0.8333, 0.1175], ["C", 0.5, 0.3333, 0.1175], ["C", 0.6667, 0.6667, 0.1175], ["C", 0.8333, 0.0, 0.1175], ["C", 0.6667, 0.1667, 0.1175], ["C", 0.8333, 0.5, 0.1175], ["C", 0.0, 0.8333, 0.1175], ["C", 0.0, 0.3333, 0.1175], ["Si", 0.1667, 0.6667, 0.1566], ["Si", 0.3333, 0.0, 0.1566], ["Si", 0.1667, 0.1667, 0.1566], ["Si", 0.3333, 0.5, 0.1566], ["Si", 0.5, 0.8333, 0.1566], ["Si", 0.5, 0.3333, 0.1566], ["Si", 0.6667, 0.6667, 0.1566], ["Si", 0.8333, 0.0, 0.1566], ["Si", 0.6667, 0.1667, 0.1566], ["Si", 0.8333, 0.5, 0.1566], ["Si", 0.0, 0.8333, 0.1566], ["Si", 0.0, 0.3333, 0.1566], ["C", 1.0, 0.5, 0.1695], ["C", 0.1667, 0.8333, 0.1695], ["C", 0.0, 0.0, 0.1695], ["C", 0.1667, 0.3333, 0.1695], ["C", 0.3333, 0.6667, 0.1695], ["C", 0.3333, 0.1667, 0.1695], ["C", 0.5, 0.5, 0.1695], ["C", 0.6667, 0.8333, 0.1695], ["C", 0.5, 1.0, 0.1695], ["C", 0.6667, 0.3333, 0.1695], ["C", 0.8333, 0.6667, 0.1695], ["C", 0.8333, 0.1667, 0.1695], ["Si", 1.0, 0.5, 0.2088], ["Si", 0.1667, 0.8333, 0.2088], ["Si", 0.0, 0.0, 0.2088], ["Si", 0.1667, 0.3333, 0.2088], ["Si", 0.3333, 0.6667, 0.2088], ["Si", 0.3333, 0.1667, 0.2088], ["Si", 0.5, 0.5, 0.2088], ["Si", 0.6667, 0.8333, 0.2088], ["Si", 0.5, 1.0, 0.2088], ["Si", 0.6667, 0.3333, 0.2088], ["Si", 0.8333, 0.6667, 0.2088], ["Si", 0.8333, 0.1667, 0.2088], ["C", 0.1667, 0.6667, 0.2218], ["C", 0.3333, 0.0, 0.2218], ["C", 0.1667, 0.1667, 0.2218], ["C", 0.3333, 0.5, 0.2218], ["C", 0.5, 0.8333, 0.2218], ["C", 0.5, 0.3333, 0.2218], ["C", 0.6667, 0.6667, 0.2218], ["C", 0.8333, 0.0, 0.2218], ["C", 0.6667, 0.1667, 0.2218], ["C", 0.8333, 0.5, 0.2218], ["C", 0.0, 0.8333, 0.2218], ["C", 0.0, 0.3333, 0.2218], ["H", 0.1667, 0.6667, 0.244], ["H", 0.3333, 0.0, 0.244], ["H", 0.1667, 0.1667, 0.244], ["H", 0.3333, 0.5, 0.244], ["H", 0.5, 0.8333, 0.244], ["H", 0.5, 0.3333, 0.244], ["H", 0.6667, 0.6667, 0.244], ["H", 0.8333, 0.0, 0.244], ["H", 0.6667, 0.1667, 0.244], ["H", 0.8333, 0.5, 0.244], ["H", 0.0, 0.8333, 0.244], ["H", 0.0, 0.3333, 0.244], ["Sc", 0.6511, 0.2077, 0.6856], ["O", 0.841, 0.6718, 0.6036], ["O", 0.8821, 0.8406, 0.9087], ["O", 0.1614, 0.8318, 0.6028], ["O", 0.8181, 0.0812, 0.9012], ["Sc", 0.0436, 0.227, 0.7444], ["Sr", 0.6605, 0.1178, 0.7549], ["O", 0.156, 0.841, 0.9656], ["O", 0.4292, 0.1372, 0.8573], ["O", 0.1729, 0.9337, 0.6549], ["O", 0.3158, 0.4727, 0.8471], ["O", 0.8997, 0.263, 0.726], ["Sr", 0.8131, 0.2526, 0.8697], ["O", 0.0309, 0.2207, 0.8592], ["O", 0.8226, 0.1807, 0.6698], ["Sr", 0.8719, 0.6604, 0.827], ["Sr", 0.6668, 0.6994, 0.6352], ["O", 0.1507, 0.3952, 0.6652], ["O", 0.0698, 0.6836, 0.7696], ["O", 0.8221, 0.4179, 0.6823], ["O", 0.4873, 0.504, 0.6688], ["O", 0.303, 0.7725, 0.6606], ["Sr", 0.6027, 0.9433, 0.9334], ["Sr", 0.5302, 0.2193, 0.8126], ["O", 0.4516, 0.7117, 0.7919], ["Sc", 0.3367, 0.9777, 0.6289], ["O", 0.5992, 0.3052, 0.7193], ["Sr", 0.9731, 0.8392, 0.7512], ["O", 0.4919, 0.0175, 0.9652], ["O", 0.842, 0.1855, 0.6024], ["O", 0.4743, 0.7164, 0.7273], ["Sc", 0.3774, 0.5256, 0.9377], ["Sr", 0.8923, 0.4966, 0.7388], ["Sr", 0.3627, 0.0825, 0.7231], ["O", 0.6045, 0.8321, 0.6682], ["Sc", 0.5216, 0.3272, 0.8775], ["O", 0.7542, 0.9471, 0.7632], ["Sr", 0.7067, 0.5604, 0.6919], ["O", 0.6085, 0.4858, 0.8471], ["O", 0.1016, 0.5769, 0.7065], ["Sc", 0.8422, 0.8206, 0.9483], ["O", 0.4682, 0.9636, 0.6007], ["Sc", 0.4516, 0.8083, 0.6912], ["O", 0.153, 0.8311, 0.8361], ["O", 0.4043, 0.3596, 0.7985], ["Sc", 0.9325, 0.011, 0.8807], ["O", 0.6815, 0.8303, 0.9665], ["O", 0.9268, 0.95, 0.6612], ["Sc", 0.2342, 0.968, 0.8679], ["Sc", 0.0952, 0.009, 0.6858], ["Sc", 0.9805, 0.371, 0.6888], ["O", 0.646, 0.3314, 0.6033], ["Sc", 0.2225, 0.3387, 0.8813], ["O", 0.6757, 0.6588, 0.7948], ["Sr", 0.6578, 0.0213, 0.6321], ["O", 0.7349, 0.1619, 0.8198], ["O", 0.9933, 0.9894, 0.6023], ["O", 0.9801, 0.4799, 0.9643], ["O", 0.1893, 0.3472, 0.9641], ["Sc", 0.8907, 0.3483, 0.8046], ["O", 0.0229, 0.0534, 0.7246], ["Sr", 0.2765, 0.5688, 0.6259], ["Sr", 0.4481, 0.3173, 0.6334], ["Sr", 0.9798, 0.2786, 0.9376], ["O", 0.7967, 0.143, 0.9669], ["Sr", 0.2444, 0.5881, 0.7498], ["O", 0.0497, 0.5163, 0.6019], ["Sr", 0.1625, 0.2588, 0.8175], ["O", 0.9249, 0.6789, 0.6582], ["O", 0.5008, 0.6942, 0.9147], ["O", 0.492, 0.5195, 0.6033], ["Sr", 0.0132, 0.1783, 0.6332], ["O", 0.6765, 0.3393, 0.8995], ["O", 0.0356, 0.3105, 0.7825], ["O", 0.2737, 0.2011, 0.6836], ["O", 0.8214, 0.6457, 0.9665], ["O", 0.4203, 0.0623, 0.7721], ["Sr", 0.6564, 0.672, 0.8856], ["O", 0.5507, 0.0137, 0.7083], ["Sr", 0.7069, 0.9216, 0.8145], ["O", 0.5124, 0.1336, 0.654], ["Sr", 0.6078, 0.3562, 0.9474], ["O", 1.0, 0.0, 0.9656], ["Sc", 0.1134, 0.7343, 0.6791], ["O", 0.3383, 0.6588, 0.9644], ["O", 0.413, 0.3855, 0.9039], ["Sr", 0.5694, 0.4236, 0.7598], ["Sr", 0.2808, 0.8318, 0.7954], ["O", 0.654, 0.8415, 0.6015], ["O", 0.364, 0.1924, 0.9662], ["O", 0.9501, 0.4753, 0.8375], ["O", 0.5082, 0.5028, 0.9656], ["Sc", 0.6122, 0.7418, 0.7598], ["Sc", 0.0028, 0.8427, 0.628], ["O", 0.3211, 0.1296, 0.6028], ["Sr", 0.1607, 0.6729, 0.9363], ["O", 0.1752, 0.4611, 0.905], ["Sc", 0.4917, 0.5396, 0.8188], ["O", 0.1589, 0.096, 0.8856], ["Sr", 0.1835, 0.6208, 0.8633], ["O", 0.1884, 0.3396, 0.6021], ["O", 0.7353, 0.6577, 0.7373], ["O", 0.2319, 0.8335, 0.895], ["O", 0.1223, 0.8651, 0.71], ["Sc", 0.303, 0.393, 0.6895], ["O", 0.2312, 0.3756, 0.7297], ["Sr", 0.8522, 0.4569, 0.6294], ["Sr", 0.7874, 0.9848, 0.7006], ["Sr", 0.2021, 0.0328, 0.935], ["O", 0.7502, 0.3689, 0.7802], ["O", 0.8185, 0.8612, 0.8504]]}, "definitions": "The barrier for holes is the channel's valence edge less the insulator's, and that for electrons is the insulator's conduction edge less the channel's. By our own rule, the glass's valence edge passes over one filled level for every 20 anions, which in oxides usually puts it 0.2 to 0.7 eV under the highest, and with nitrogen can put it further. Its conduction edge passes over up to as many empty levels that are spread over fewer than ten atoms.", "run_times": ["r²SCAN and HSE06 on the channel's crystal (8 atoms): 8 s on 16 vCPUs (Intel Xeon).", "melt, quench and vibrations of the glass with PET-MAD, 6 runs (99 atoms): 781 to 2,694 s each on 4 vCPUs (AMD EPYC, Intel Xeon).", "r²SCAN relaxation of the glass in the DFT code, 6 runs (99 atoms): 149 to 707 s each on 16 vCPUs (AMD EPYC, Intel Xeon).", "levels of the glass in the DFT code, once with HSE06 and twice with dielectric-dependent PBE0, 6 runs (99 atoms): 249 to 1,090 s each on 16 vCPUs (AMD EPYC, Intel Xeon).", "melt and quench of the insulator on the channel with PET-MAD, 10 runs (279 atoms): 1,026 to 2,203 s each on 16 vCPUs (AMD EPYC).", "r²SCAN relaxation of the stack in the DFT code, 10 runs (375 atoms): 272 to 489 s each on 16 vCPUs (AMD EPYC, Intel Xeon)."]}